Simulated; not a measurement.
{"formula": "C28H16Cd2N4O8", "space_group": "P-1", "property": "band gap", "method": {"name": "HSE06, without phonons or spin–orbit coupling, but for the values that name the coupling", "program": "dft", "known_error": "In our tests on 150 semiconductors to which it gave 1 to 4 eV, HSE06 missed the measured gap by 0.3 eV on average, and was up to about 1 eV too narrow in ionic ones."}, "notes": ["Coordinates of k are in the reciprocal axes of the conventional cell."], "caution": "The crystal's structure or ground state is in some doubt; see the notes after the results.", "structure": {"cell": {"a": 7.612, "b": 9.493, "c": 9.902, "alpha": 102.28, "beta": 74.65, "gamma": 67.2}, "sites": [["N", "2i", 0.0823, 0.1822, 0.1285], ["N", "2i", 0.2766, 0.0321, 0.2249], ["H", "2i", -0.0025, 0.0255, 0.2293], ["H", "2i", 0.1103, 0.2724, 0.8908], ["H", "2i", 0.1699, 0.5686, 0.169], ["H", "2i", 0.3188, 0.7236, 0.7225], ["H", "2i", 0.3084, 0.5199, 0.5125], ["H", "2i", 0.2656, 0.2964, 0.0556], ["H", "2i", 0.3978, 0.4343, 0.2149], ["H", "2i", 0.4925, 0.889, 0.8194], ["Cd", "2i", 0.3496, 0.9289, 0.3968], ["C", "2i", 0.0341, 0.6275, 0.4714], ["C", "2i", 0.0456, 0.6919, 0.0367], ["C", "2i", 0.0819, 0.7586, 0.4382], ["C", "2i", 0.0851, 0.7359, 0.9112], ["C", "2i", 0.1048, 0.0724, 0.1988], ["C", "2i", 0.1415, 0.3831, 0.5367], ["C", "2i", 0.1725, 0.5104, 0.5081], ["C", "2i", 0.2082, 0.6004, 0.0706], ["C", "2i", 0.2866, 0.6919, 0.8222], ["C", "2i", 0.2487, 0.2128, 0.1098], ["C", "2i", 0.3083, 0.2622, 0.5676], ["C", "2i", 0.3666, 0.1198, 0.1706], ["C", "2i", 0.4136, 0.5507, 0.9822], ["C", "2i", 0.4474, 0.6009, 0.8585], ["O", "2i", 0.0463, 0.1306, 0.5885], ["O", "2i", 0.254, 0.7451, 0.4366], ["O", "2i", 0.3105, 0.2914, 0.696], ["O", "2i", 0.4549, 0.1391, 0.4546]], "relaxed_in": "r²SCAN+rVV10", "starting_structure": "a measured one from the Crystallography Open Database"}, "values": {"band_gap_eV": 3.48, "gap_type": "indirect", "valence_top_at": "zone-boundary point k = (0.5, 0.5, 0.5)", "conduction_bottom_at": "zone-boundary point k = (0, 0.5, −0.5)", "least_direct_gap_eV": 3.53, "least_direct_gap_at": "zone-boundary point k = (0, 0.5, −0.5)", "band_gap_with_spin_orbit_eV": 3.48}, "ground_state": {"method": "r²SCAN+rVV10", "program": "dft", "energy_above_hull_meV_per_atom": 205, "band_gap_eV": 2.81, "magnetic_order": "none"}, "notes_on_the_results": {"notes": ["Spin–orbit coupling doesn't change the gap in r²SCAN on this structure, and so is taken not to change HSE06's.", "The remaining notes are on the crystal's structure and ground state.", "The crystal's relaxation moved far from the starting structure.", "Its volume ends 9% smaller than in the measured structure from which it began."]}, "run_times": {"this_property": ["HSE06 single point with band energies (58 atoms, 3×3×3 k-mesh, bands at 8 k-points): 34 s on 32 vCPUs (AMD EPYC).", "r²SCAN single point, 2 runs (58 atoms): 11 s (3×3×3 k-mesh) and 24 s (80 k-points) on 16 vCPUs (AMD EPYC).", "r²SCAN single point with band energies, 3 runs (58 atoms, 3×3×3 k-mesh): from 13 s (bands at 15 k-points) to 36 s (bands at 94 k-points) on 16 vCPUs (AMD EPYC), summing to 72 s.", "r²SCAN+SOC single point with band energies (58 atoms, 3×3×3 k-mesh, with a search for the band edges over many further k-points): 39 s on 16 vCPUs (AMD EPYC).", "Together these used 57 vCPU-minutes.", "Of these, the runs added for a study of the band edges with spin–orbit coupling (methods run: r²SCAN, r²SCAN+SOC) used 39 vCPU-minutes.", "A calculation may also rest on runs that weren't added for it."]}}